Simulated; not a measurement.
{"series": "Core levels after adsorption of compounds of Hf on β-Si₃N₄(0001) with 6.0 NH₂ and 6.0 NH per nm²", "what_changes": "the ligands", "about": "These values are gathered from the members' own records, and the series may have further members that aren't given here. A pair of members is compared in the methods that have both. The methods disagree on it if two put it in opposite orders, each by more than any stated margin, and it's otherwise too close to tell if one is within that margin. Signs are counted likewise. A percentage is null where the mean size is within the margin. Agreement between methods doesn't show that they're right.", "quantities": [{"quantity": "Hf 4f7/2 binding energy from the clean face's vacuum level, in eV", "methods_and_checks": ["Plane-wave PAW DFT in VASP 6.6.1, as the difference of total energies with and without a core hole, corrected on a surface for the hole's periodic images. Each functional takes the same structure, which r²SCAN+rVV10 in our DFT code relaxed, mostly from a learned potential's proposal. Each element's binding energies are tied to one measured line, so the functionals' agreement on their size shows little, and it's their changes between members that test them. The runs have a frozen core, and on our test molecules r²SCAN's 2p shifts of Al, Si, P and S were on average 6 to 7% larger than all-electron PySCF's, by up to 0.6 eV, and some metals' were off by as large a share or more. A small shift whose initial- and final-state parts nearly cancel can be off by a larger one. A member with unlike atoms of an element gives the sort that its note names. Unless the quantity names an element, that atom can be of another element from one member to the next, as the one that binds comes first. Outside metals each face has its own zero, its vacuum level, so a change of binding energy between faces includes that of their potentials, and spectra wouldn't show it as it stands. Members can differ in their site and coverage, and their own records have the known errors."], "members": [{"member": "HfF4", "note": "4f7/2 of Hf in HfF4, bonded to 4 F, and to N of the surface; its own record has a doubt; its sort is unchecked against measurements. Its energy was slow to settle, probably as electrons drifted into a level that the hole pulls down, so every functional's value may include some or all of that transfer.", "r²SCAN": 21.62, "HSE06": 21.66, "PBEsol": 21.21}, {"member": "HfCl4", "note": "4f7/2 of Hf in HfCl4, bonded to 4 Cl, and to N of the surface; its sort is unchecked against measurements", "r²SCAN": 20.35, "HSE06": 20.33, "PBEsol": 19.98}, {"member": "HfBr4", "note": "4f7/2 of Hf in HfBr4, bonded to 4 Br, and to N of the surface; its own record has a doubt; its sort is unchecked against measurements. Its energy was slow to settle, probably as electrons drifted into a level that the hole pulls down, so every functional's value may include some or all of that transfer.", "r²SCAN": 21.32, "HSE06": 21.37, "PBEsol": 20.91}, {"member": "HfI4", "note": "4f7/2 of Hf in HfI4, bonded to 4 I, and to N of the surface; its own record has a doubt; its sort is unchecked against measurements. Its energy was slow to settle, probably as electrons drifted into a level that the hole pulls down, so every functional's value may include some or all of that transfer.", "r²SCAN": 21.13, "HSE06": 21.22, "PBEsol": 20.76}, {"member": "Hf(OMe)4", "note": "4f7/2 of Hf in Hf(OMe)4, bonded to 4 O, and to N of the surface; its sort is unchecked against measurements", "r²SCAN": 20.19, "HSE06": 20.18, "PBEsol": 19.85}, {"member": "HfCp2Cl2", "note": "4f7/2 of Hf in HfCp2Cl2 (which has no bond to the surface), bonded to 2 Cl and 10 C; its sort is unchecked against measurements", "r²SCAN": 21.07, "HSE06": 20.93, "PBEsol": 20.78}, {"member": "Hf(OEt)4", "note": "4f7/2 of Hf in Hf(OEt)4, bonded to 4 O, and to N of the surface; its sort is unchecked against measurements", "r²SCAN": 20.1, "HSE06": 20.09, "PBEsol": 19.76}, {"member": "Hf(MeCp)2Me(OMe)", "note": "4f7/2 of Hf in Hf(MeCp)2Me(OMe) (which has no bond to the surface), bonded to O and 11 C; its sort is unchecked against measurements", "r²SCAN": 19.88, "HSE06": 19.72, "PBEsol": 19.63}, {"member": "Hf(NMe2)4", "note": "4f7/2 of Hf in Hf(NMe2)4 (which has no bond to the surface), bonded to 4 N; its sort is unchecked against measurements", "r²SCAN": 19.61, "HSE06": 19.6, "PBEsol": 19.3}, {"member": "HfCp(NMe2)3", "note": "4f7/2 of Hf in HfCp(NMe2)3 (which has no bond to the surface), bonded to 3 N and 5 C; its sort is unchecked against measurements", "r²SCAN": 19.94, "HSE06": 19.91, "PBEsol": 19.63}, {"member": "Hf(OiPr)4", "note": "4f7/2 of Hf in Hf(OiPr)4, bonded to 4 O, and to N of the surface; its sort is unchecked against measurements", "r²SCAN": 20.06, "HSE06": 20.05, "PBEsol": 19.73}, {"member": "Hf(NEtMe)4", "note": "4f7/2 of Hf in Hf(NEtMe)4 (which has no bond to the surface), bonded to 4 N; its sort is unchecked against measurements", "r²SCAN": 19.66, "HSE06": 19.67, "PBEsol": 19.36}, {"member": "Hf(OtBu)4", "note": "4f7/2 of Hf in Hf(OtBu)4 (which has no bond to the surface), bonded to 4 O; its sort is unchecked against measurements", "r²SCAN": 20.72, "HSE06": 20.74, "PBEsol": 20.39}, {"member": "Hf(NEt2)4", "note": "4f7/2 of Hf in Hf(NEt2)4 (which has no bond to the surface), bonded to 4 N; its sort is unchecked against measurements", "r²SCAN": 19.47, "HSE06": 19.47, "PBEsol": 19.17}], "agreement": {"margin": 0.1, "all methods": {"on_each_member's_sign": {"agree": 14, "disagree": 0}, "on_each_pair's_order": {"agree": 83, "disagree": 0, "too_close_to_tell": 8}}, "HSE06 against r²SCAN": {"on_each_member's_sign": {"agree": 14, "disagree": 0}, "on_each_pair's_order": {"agree": 85, "disagree": 0, "too_close_to_tell": 6}, "mean_difference": -0.0129, "mean_absolute_difference_as_percent_of_the_mean_size": 0.2, "mean_absolute_difference_in_changes_between_members_as_percent_of_their_mean_size": 8.7}, "PBEsol against r²SCAN": {"on_each_member's_sign": {"agree": 14, "disagree": 0}, "on_each_pair's_order": {"agree": 84, "disagree": 0, "too_close_to_tell": 7}, "mean_difference": -0.333, "mean_absolute_difference_as_percent_of_the_mean_size": 1.6, "mean_absolute_difference_in_changes_between_members_as_percent_of_their_mean_size": 6.5}}}, {"quantity": "shift of the named atom's line from the free molecule's, in eV", "methods_and_checks": ["Plane-wave PAW DFT in VASP 6.6.1, as the difference of total energies with and without a core hole, corrected on a surface for the hole's periodic images. Each functional takes the same structure, which r²SCAN+rVV10 in our DFT code relaxed, mostly from a learned potential's proposal. Each element's binding energies are tied to one measured line, so the functionals' agreement on their size shows little, and it's their changes between members that test them. The runs have a frozen core, and on our test molecules r²SCAN's 2p shifts of Al, Si, P and S were on average 6 to 7% larger than all-electron PySCF's, by up to 0.6 eV, and some metals' were off by as large a share or more. A small shift whose initial- and final-state parts nearly cancel can be off by a larger one. A member with unlike atoms of an element gives the sort that its note names. Unless the quantity names an element, that atom can be of another element from one member to the next, as the one that binds comes first. Outside metals each face has its own zero, its vacuum level, so a change of binding energy between faces includes that of their potentials, and spectra wouldn't show it as it stands. Members can differ in their site and coverage, and their own records have the known errors."], "members": [{"member": "HfF4", "note": "4f7/2 of Hf in HfF4, bonded to 4 F, and to N of the surface; counted from free HfF4's Hf bonded to 4 F; its own record has a doubt; its sort is unchecked against measurements. Its energy was slow to settle, probably as electrons drifted into a level that the hole pulls down, so every functional's value may include some or all of that transfer.", "r²SCAN": -3.59, "HSE06": -3.62, "PBEsol": -3.65}, {"member": "HfCl4", "note": "4f7/2 of Hf in HfCl4, bonded to 4 Cl, and to N of the surface; counted from free HfCl4's Hf bonded to 4 Cl; its sort is unchecked against measurements", "r²SCAN": -3.92, "HSE06": -3.93, "PBEsol": -3.91}, {"member": "HfBr4", "note": "4f7/2 of Hf in HfBr4, bonded to 4 Br, and to N of the surface; counted from free HfBr4's Hf bonded to 4 Br; its own record has a doubt; its sort is unchecked against measurements. Its energy was slow to settle, probably as electrons drifted into a level that the hole pulls down, so every functional's value may include some or all of that transfer.", "r²SCAN": -2.56, "HSE06": -2.5, "PBEsol": -2.59}, {"member": "HfI4", "note": "4f7/2 of Hf in HfI4, bonded to 4 I, and to N of the surface; counted from free HfI4's Hf bonded to 4 I; its own record has a doubt; its sort is unchecked against measurements. Its energy was slow to settle, probably as electrons drifted into a level that the hole pulls down, so every functional's value may include some or all of that transfer.", "r²SCAN": -2.17, "HSE06": -2.12, "PBEsol": -2.2}, {"member": "Hf(OMe)4", "note": "4f7/2 of Hf in Hf(OMe)4, bonded to 4 O, and to N of the surface; counted from free Hf(OMe)4's Hf bonded to 4 O; its sort is unchecked against measurements", "r²SCAN": -1.34, "HSE06": -1.37, "PBEsol": -1.35}, {"member": "HfCp2Cl2", "note": "4f7/2 of Hf in HfCp2Cl2 (which has no bond to the surface), bonded to 2 Cl and 10 C; counted from free HfCp2Cl2's Hf bonded to 2 Cl and 10 C; its sort is unchecked against measurements", "r²SCAN": -1.14, "HSE06": -1.15, "PBEsol": -1.16}, {"member": "Hf(OEt)4", "note": "4f7/2 of Hf in Hf(OEt)4, bonded to 4 O, and to N of the surface; counted from free Hf(OEt)4's Hf bonded to 4 O; its sort is unchecked against measurements", "r²SCAN": -1.25, "HSE06": -1.29, "PBEsol": -1.27}, {"member": "Hf(MeCp)2Me(OMe)", "note": "4f7/2 of Hf in Hf(MeCp)2Me(OMe) (which has no bond to the surface), bonded to O and 11 C; counted from free Hf(MeCp)2Me(OMe)'s Hf bonded to O and 11 C; its sort is unchecked against measurements", "r²SCAN": -0.96, "HSE06": -0.97, "PBEsol": -0.99}, {"member": "Hf(NMe2)4", "note": "4f7/2 of Hf in Hf(NMe2)4 (which has no bond to the surface), bonded to 4 N; counted from free Hf(NMe2)4's Hf bonded to 4 N; its sort is unchecked against measurements", "r²SCAN": -0.59, "HSE06": -0.59, "PBEsol": -0.62}, {"member": "HfCp(NMe2)3", "note": "4f7/2 of Hf in HfCp(NMe2)3 (which has no bond to the surface), bonded to 3 N and 5 C; counted from free HfCp(NMe2)3's Hf bonded to 3 N and 5 C; its sort is unchecked against measurements", "r²SCAN": -0.5, "HSE06": -0.48, "PBEsol": -0.54}, {"member": "Hf(OiPr)4", "note": "4f7/2 of Hf in Hf(OiPr)4, bonded to 4 O, and to N of the surface; counted from free Hf(OiPr)4's Hf bonded to 4 O; its sort is unchecked against measurements", "r²SCAN": -1.15, "HSE06": -1.17, "PBEsol": -1.17}, {"member": "Hf(NEtMe)4", "note": "4f7/2 of Hf in Hf(NEtMe)4 (which has no bond to the surface), bonded to 4 N; counted from free Hf(NEtMe)4's Hf bonded to 4 N; its sort is unchecked against measurements", "r²SCAN": -0.47, "HSE06": -0.46, "PBEsol": -0.5}, {"member": "Hf(OtBu)4", "note": "4f7/2 of Hf in Hf(OtBu)4 (which has no bond to the surface), bonded to 4 O; counted from free Hf(OtBu)4's Hf bonded to 4 O; its sort is unchecked against measurements", "r²SCAN": -0.36, "HSE06": -0.35, "PBEsol": -0.38}, {"member": "Hf(NEt2)4", "note": "4f7/2 of Hf in Hf(NEt2)4 (which has no bond to the surface), bonded to 4 N; counted from free Hf(NEt2)4's Hf bonded to 4 N; its sort is unchecked against measurements", "r²SCAN": -0.58, "HSE06": -0.58, "PBEsol": -0.6}], "agreement": {"margin": 0.1, "all methods": {"on_each_member's_sign": {"agree": 14, "disagree": 0}, "on_each_pair's_order": {"agree": 83, "disagree": 0, "too_close_to_tell": 8}}, "HSE06 against r²SCAN": {"on_each_member's_sign": {"agree": 14, "disagree": 0}, "on_each_pair's_order": {"agree": 84, "disagree": 0, "too_close_to_tell": 7}, "mean_difference": 0.0, "mean_absolute_difference_as_percent_of_the_mean_size": 1.5, "mean_absolute_difference_in_changes_between_members_as_percent_of_their_mean_size": 2.6}, "PBEsol against r²SCAN": {"on_each_member's_sign": {"agree": 14, "disagree": 0}, "on_each_pair's_order": {"agree": 83, "disagree": 0, "too_close_to_tell": 8}, "mean_difference": -0.025, "mean_absolute_difference_as_percent_of_the_mean_size": 1.8, "mean_absolute_difference_in_changes_between_members_as_percent_of_their_mean_size": 1.3}}}, {"quantity": "shift from the substrate's own line, of a surface atom that the species has changed, in eV", "methods_and_checks": ["Plane-wave PAW DFT in VASP 6.6.1, as the difference of total energies with and without a core hole, corrected on a surface for the hole's periodic images. Each functional takes the same structure, which r²SCAN+rVV10 in our DFT code relaxed, mostly from a learned potential's proposal. Each element's binding energies are tied to one measured line, so the functionals' agreement on their size shows little, and it's their changes between members that test them. The runs have a frozen core, and on our test molecules r²SCAN's 2p shifts of Al, Si, P and S were on average 6 to 7% larger than all-electron PySCF's, by up to 0.6 eV, and some metals' were off by as large a share or more. A small shift whose initial- and final-state parts nearly cancel can be off by a larger one. A member with unlike atoms of an element gives the sort that its note names. Unless the quantity names an element, that atom can be of another element from one member to the next, as the one that binds comes first. Outside metals each face has its own zero, its vacuum level, so a change of binding energy between faces includes that of their potentials, and spectra wouldn't show it as it stands. Members can differ in their site and coverage, and their own records have the known errors."], "members": [{"member": "HfF4", "note": "1s of surface N bonded to 2 H and Si, and to Hf of the species; its sort is unchecked against measurements", "r²SCAN": 2.81, "HSE06": 2.86, "PBEsol": 2.62}, {"member": "HfCl4", "note": "1s of surface N bonded to H and Si, and to Hf of the species; its sort is unchecked against measurements", "r²SCAN": 0.15, "HSE06": 0.16, "PBEsol": 0.13}, {"member": "HfBr4", "note": "1s of surface N bonded to 2 H and Si, and to Hf of the species; its own record has a doubt; its sort is unchecked against measurements", "r²SCAN": 2.38, "HSE06": 2.44, "PBEsol": 2.19}, {"member": "HfI4", "note": "1s of surface N bonded to 2 H and Si, and to Hf of the species; its sort is unchecked against measurements", "r²SCAN": 2.51, "HSE06": 2.59, "PBEsol": 2.32}, {"member": "Hf(OMe)4", "note": "1s of surface N bonded to 2 H and Si, and to Hf of the species; its sort is unchecked against measurements", "r²SCAN": 2.04, "HSE06": 2.08, "PBEsol": 1.88}, {"member": "Hf(OEt)4", "note": "1s of surface N bonded to 2 H and Si, and to Hf of the species; its sort is unchecked against measurements", "r²SCAN": 1.99, "HSE06": 2.04, "PBEsol": 1.83}, {"member": "Hf(OiPr)4", "note": "1s of surface N bonded to 2 H and Si, and to Hf of the species; its sort is unchecked against measurements", "r²SCAN": 2.05, "HSE06": 2.09, "PBEsol": 1.88}], "agreement": {"margin": 0.1, "all methods": {"on_each_member's_sign": {"agree": 7, "disagree": 0}, "on_each_pair's_order": {"agree": 18, "disagree": 0, "too_close_to_tell": 3}}, "HSE06 against r²SCAN": {"on_each_member's_sign": {"agree": 7, "disagree": 0}, "on_each_pair's_order": {"agree": 18, "disagree": 0, "too_close_to_tell": 3}, "mean_difference": 0.0471, "mean_absolute_difference_as_percent_of_the_mean_size": 2.4, "mean_absolute_difference_in_changes_between_members_as_percent_of_their_mean_size": 2.8}, "PBEsol against r²SCAN": {"on_each_member's_sign": {"agree": 7, "disagree": 0}, "on_each_pair's_order": {"agree": 18, "disagree": 0, "too_close_to_tell": 3}, "mean_difference": -0.154, "mean_absolute_difference_as_percent_of_the_mean_size": 7.8, "mean_absolute_difference_in_changes_between_members_as_percent_of_their_mean_size": 6.4}}}, {"quantity": "Cl 2p3/2 binding energy from the clean face's vacuum level, in eV", "methods_and_checks": ["Plane-wave PAW DFT in VASP 6.6.1, as the difference of total energies with and without a core hole, corrected on a surface for the hole's periodic images. Each functional takes the same structure, which r²SCAN+rVV10 in our DFT code relaxed, mostly from a learned potential's proposal. Each element's binding energies are tied to one measured line, so the functionals' agreement on their size shows little, and it's their changes between members that test them. The runs have a frozen core, and on our test molecules r²SCAN's 2p shifts of Al, Si, P and S were on average 6 to 7% larger than all-electron PySCF's, by up to 0.6 eV, and some metals' were off by as large a share or more. A small shift whose initial- and final-state parts nearly cancel can be off by a larger one. A member with unlike atoms of an element gives the sort that its note names. Unless the quantity names an element, that atom can be of another element from one member to the next, as the one that binds comes first. Outside metals each face has its own zero, its vacuum level, so a change of binding energy between faces includes that of their potentials, and spectra wouldn't show it as it stands. Members can differ in their site and coverage, and their own records have the known errors."], "members": [{"member": "HfCl4", "note": "2p3/2 of Cl in HfCl4, bonded to Hf; its sort is unchecked against measurements", "r²SCAN": 202.16, "HSE06": 202.15, "PBEsol": 202.2}, {"member": "HfCp2Cl2", "note": "2p3/2 of Cl in HfCp2Cl2 (which has no bond to the surface), bonded to Hf; its sort is unchecked against measurements", "r²SCAN": 203.11, "HSE06": 203.08, "PBEsol": 203.18}], "agreement": {"margin": 0.1, "all methods": {"on_each_member's_sign": {"agree": 2, "disagree": 0}, "on_each_pair's_order": {"agree": 1, "disagree": 0}}, "HSE06 against r²SCAN": {"on_each_member's_sign": {"agree": 2, "disagree": 0}, "on_each_pair's_order": {"agree": 1, "disagree": 0}, "mean_difference": -0.02, "mean_absolute_difference_as_percent_of_the_mean_size": 0.0, "mean_absolute_difference_in_changes_between_members_as_percent_of_their_mean_size": 2.1}, "PBEsol against r²SCAN": {"on_each_member's_sign": {"agree": 2, "disagree": 0}, "on_each_pair's_order": {"agree": 1, "disagree": 0}, "mean_difference": 0.055, "mean_absolute_difference_as_percent_of_the_mean_size": 0.0, "mean_absolute_difference_in_changes_between_members_as_percent_of_their_mean_size": 3.2}}}, {"quantity": "O 1s binding energy from the clean face's vacuum level, in eV", "methods_and_checks": ["Plane-wave PAW DFT in VASP 6.6.1, as the difference of total energies with and without a core hole, corrected on a surface for the hole's periodic images. Each functional takes the same structure, which r²SCAN+rVV10 in our DFT code relaxed, mostly from a learned potential's proposal. Each element's binding energies are tied to one measured line, so the functionals' agreement on their size shows little, and it's their changes between members that test them. The runs have a frozen core, and on our test molecules r²SCAN's 2p shifts of Al, Si, P and S were on average 6 to 7% larger than all-electron PySCF's, by up to 0.6 eV, and some metals' were off by as large a share or more. A small shift whose initial- and final-state parts nearly cancel can be off by a larger one. A member with unlike atoms of an element gives the sort that its note names. Unless the quantity names an element, that atom can be of another element from one member to the next, as the one that binds comes first. Outside metals each face has its own zero, its vacuum level, so a change of binding energy between faces includes that of their potentials, and spectra wouldn't show it as it stands. Members can differ in their site and coverage, and their own records have the known errors."], "members": [{"member": "Hf(OMe)4", "note": "1s of O in Hf(OMe)4, bonded to C and Hf; its sort is unchecked against measurements", "r²SCAN": 535.24, "HSE06": 535.2, "PBEsol": 535.36}, {"member": "Hf(OEt)4", "note": "1s of O in Hf(OEt)4, bonded to C and Hf; its sort is unchecked against measurements", "r²SCAN": 535.18, "HSE06": 535.14, "PBEsol": 535.28}, {"member": "Hf(MeCp)2Me(OMe)", "note": "1s of O in Hf(MeCp)2Me(OMe) (which has no bond to the surface), bonded to C and Hf; its sort is unchecked against measurements", "r²SCAN": 535.37, "HSE06": 535.26, "PBEsol": 535.51}, {"member": "Hf(OiPr)4", "note": "1s of O in Hf(OiPr)4, bonded to C and Hf; its sort is unchecked against measurements", "r²SCAN": 534.94, "HSE06": 534.9, "PBEsol": 535.06}, {"member": "Hf(OtBu)4", "note": "1s of O in Hf(OtBu)4 (which has no bond to the surface), bonded to C and Hf; the mean of 3 at 535.64 and 1 at 536.13 in r²SCAN; its sort is unchecked against measurements", "r²SCAN": 535.76, "HSE06": 535.75, "PBEsol": 535.86}], "agreement": {"margin": 0.1, "all methods": {"on_each_member's_sign": {"agree": 5, "disagree": 0}, "on_each_pair's_order": {"agree": 8, "disagree": 0, "too_close_to_tell": 2}}, "HSE06 against r²SCAN": {"on_each_member's_sign": {"agree": 5, "disagree": 0}, "on_each_pair's_order": {"agree": 8, "disagree": 0, "too_close_to_tell": 2}, "mean_difference": -0.048, "mean_absolute_difference_as_percent_of_the_mean_size": 0.0, "mean_absolute_difference_in_changes_between_members_as_percent_of_their_mean_size": 10.9}, "PBEsol against r²SCAN": {"on_each_member's_sign": {"agree": 5, "disagree": 0}, "on_each_pair's_order": {"agree": 9, "disagree": 0, "too_close_to_tell": 1}, "mean_difference": 0.116, "mean_absolute_difference_as_percent_of_the_mean_size": 0.0, "mean_absolute_difference_in_changes_between_members_as_percent_of_their_mean_size": 5.5}}}, {"quantity": "C 1s binding energy from the clean face's vacuum level, in eV", "methods_and_checks": ["Plane-wave PAW DFT in VASP 6.6.1, as the difference of total energies with and without a core hole, corrected on a surface for the hole's periodic images. Each functional takes the same structure, which r²SCAN+rVV10 in our DFT code relaxed, mostly from a learned potential's proposal. Each element's binding energies are tied to one measured line, so the functionals' agreement on their size shows little, and it's their changes between members that test them. The runs have a frozen core, and on our test molecules r²SCAN's 2p shifts of Al, Si, P and S were on average 6 to 7% larger than all-electron PySCF's, by up to 0.6 eV, and some metals' were off by as large a share or more. A small shift whose initial- and final-state parts nearly cancel can be off by a larger one. A member with unlike atoms of an element gives the sort that its note names. Unless the quantity names an element, that atom can be of another element from one member to the next, as the one that binds comes first. Outside metals each face has its own zero, its vacuum level, so a change of binding energy between faces includes that of their potentials, and spectra wouldn't show it as it stands. Members can differ in their site and coverage, and their own records have the known errors."], "members": [{"member": "Hf(OMe)4", "note": "1s of C in Hf(OMe)4, bonded to 3 H and O; its sort is unchecked against measurements", "r²SCAN": 290.42, "HSE06": 290.43, "PBEsol": 290.35}, {"member": "HfCp2Cl2", "note": "1s of C in HfCp2Cl2 (which has no bond to the surface), bonded to H, 2 C and Hf; its sort is unchecked against measurements", "r²SCAN": 289.14, "HSE06": 289.21, "PBEsol": 289.18}, {"member": "Hf(OEt)4", "note": "1s of C in Hf(OEt)4, bonded to 2 H, O and C; its sort is unchecked against measurements", "r²SCAN": 290.41, "HSE06": 290.42, "PBEsol": 290.37}, {"member": "Hf(MeCp)2Me(OMe)", "note": "1s of C in Hf(MeCp)2Me(OMe) (which has no bond to the surface), bonded to 3 H and O; its sort is unchecked against measurements", "r²SCAN": 290.4, "HSE06": 290.38, "PBEsol": 290.33}, {"member": "Hf(NMe2)4", "note": "1s of C in Hf(NMe2)4 (which has no bond to the surface), bonded to 3 H and N; its sort is unchecked against measurements", "r²SCAN": 290.29, "HSE06": 290.32, "PBEsol": 290.24}, {"member": "HfCp(NMe2)3", "note": "1s of C in HfCp(NMe2)3 (which has no bond to the surface), bonded to 3 H and N; its sort is unchecked against measurements", "r²SCAN": 289.82, "HSE06": 289.84, "PBEsol": 289.75}, {"member": "Hf(OiPr)4", "note": "1s of C in Hf(OiPr)4, bonded to H, O and 2 C; its sort is unchecked against measurements", "r²SCAN": 290.48, "HSE06": 290.51, "PBEsol": 290.5}, {"member": "Hf(NEtMe)4", "note": "1s of C in Hf(NEtMe)4 (which has no bond to the surface), bonded to 3 H and N; its sort is unchecked against measurements", "r²SCAN": 289.62, "HSE06": 289.65, "PBEsol": 289.56}, {"member": "Hf(OtBu)4", "note": "1s of C in Hf(OtBu)4 (which has no bond to the surface), bonded to O and 3 C; the mean of 3 at 291.08 and 1 at 291.68 in r²SCAN; its sort is unchecked against measurements", "r²SCAN": 291.23, "HSE06": 291.32, "PBEsol": 291.28}, {"member": "Hf(NEt2)4", "note": "1s of C in Hf(NEt2)4 (which has no bond to the surface), bonded to 2 H, N and C; its sort is unchecked against measurements", "r²SCAN": 289.7, "HSE06": 289.74, "PBEsol": 289.68}], "agreement": {"margin": 0.1, "all methods": {"on_each_member's_sign": {"agree": 10, "disagree": 0}, "on_each_pair's_order": {"agree": 35, "disagree": 0, "too_close_to_tell": 10}}, "HSE06 against r²SCAN": {"on_each_member's_sign": {"agree": 10, "disagree": 0}, "on_each_pair's_order": {"agree": 35, "disagree": 0, "too_close_to_tell": 10}, "mean_difference": 0.031, "mean_absolute_difference_as_percent_of_the_mean_size": 0.0, "mean_absolute_difference_in_changes_between_members_as_percent_of_their_mean_size": 5.2}, "PBEsol against r²SCAN": {"on_each_member's_sign": {"agree": 10, "disagree": 0}, "on_each_pair's_order": {"agree": 36, "disagree": 0, "too_close_to_tell": 9}, "mean_difference": -0.027, "mean_absolute_difference_as_percent_of_the_mean_size": 0.0, "mean_absolute_difference_in_changes_between_members_as_percent_of_their_mean_size": 8.0}}}, {"quantity": "N 1s binding energy from the clean face's vacuum level, in eV", "methods_and_checks": ["Plane-wave PAW DFT in VASP 6.6.1, as the difference of total energies with and without a core hole, corrected on a surface for the hole's periodic images. Each functional takes the same structure, which r²SCAN+rVV10 in our DFT code relaxed, mostly from a learned potential's proposal. Each element's binding energies are tied to one measured line, so the functionals' agreement on their size shows little, and it's their changes between members that test them. The runs have a frozen core, and on our test molecules r²SCAN's 2p shifts of Al, Si, P and S were on average 6 to 7% larger than all-electron PySCF's, by up to 0.6 eV, and some metals' were off by as large a share or more. A small shift whose initial- and final-state parts nearly cancel can be off by a larger one. A member with unlike atoms of an element gives the sort that its note names. Unless the quantity names an element, that atom can be of another element from one member to the next, as the one that binds comes first. Outside metals each face has its own zero, its vacuum level, so a change of binding energy between faces includes that of their potentials, and spectra wouldn't show it as it stands. Members can differ in their site and coverage, and their own records have the known errors."], "members": [{"member": "Hf(NMe2)4", "note": "1s of N in Hf(NMe2)4 (which has no bond to the surface), bonded to 2 C and Hf; its sort is unchecked against measurements", "r²SCAN": 402.26, "HSE06": 402.31, "PBEsol": 402.41}, {"member": "HfCp(NMe2)3", "note": "1s of N in HfCp(NMe2)3 (which has no bond to the surface), bonded to 2 C and Hf; its sort is unchecked against measurements", "r²SCAN": 402.31, "HSE06": 402.34, "PBEsol": 402.47}, {"member": "Hf(NEtMe)4", "note": "1s of N in Hf(NEtMe)4 (which has no bond to the surface), bonded to 2 C and Hf; its sort is unchecked against measurements", "r²SCAN": 402.1, "HSE06": 402.14, "PBEsol": 402.25}, {"member": "Hf(NEt2)4", "note": "1s of N in Hf(NEt2)4 (which has no bond to the surface), bonded to 2 C and Hf; its sort is unchecked against measurements", "r²SCAN": 401.86, "HSE06": 401.91, "PBEsol": 402.02}], "agreement": {"margin": 0.1, "all methods": {"on_each_member's_sign": {"agree": 4, "disagree": 0}, "on_each_pair's_order": {"agree": 5, "disagree": 0, "too_close_to_tell": 1}}, "HSE06 against r²SCAN": {"on_each_member's_sign": {"agree": 4, "disagree": 0}, "on_each_pair's_order": {"agree": 5, "disagree": 0, "too_close_to_tell": 1}, "mean_difference": 0.0425, "mean_absolute_difference_as_percent_of_the_mean_size": 0.0, "mean_absolute_difference_in_changes_between_members_as_percent_of_their_mean_size": 4.6}, "PBEsol against r²SCAN": {"on_each_member's_sign": {"agree": 4, "disagree": 0}, "on_each_pair's_order": {"agree": 5, "disagree": 0, "too_close_to_tell": 1}, "mean_difference": 0.155, "mean_absolute_difference_as_percent_of_the_mean_size": 0.0, "mean_absolute_difference_in_changes_between_members_as_percent_of_their_mean_size": 2.6}}}]}